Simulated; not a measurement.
{"reaction": "SnMe2(OH)2 → SnMe2(OH) + OH", "what": "Loss of OH from dihydroxodimethyltin as a radical, in the gas", "ligands": {"Me": "methyl", "OH": "hydroxo"}, "about": "Each species is calculated as one uncharged molecule in vacuum, in its lowest form found, whatever its form in a real solid, liquid or vapour. Molecules are chosen to fill series, and some have never been made.", "series": ["Loss of OH from MMe2(OH)2 as a radical, in the gas", "Loss of X from SnMe2X2 as a radical, in the gas", "Loss of OH from Sn(OH)2Z2 as a radical, in the gas", "Loss of OH from Sn(OH)ₙMe₄₋ₙ as a radical, in the gas"], "method": {"program": "The DFT code, in Gaussian basis sets, with all electrons and scalar relativity (X2C).", "structures": "Shapes, conformers and spins were searched with the learned potential OrbMol-v2. The lowest few of each spin were then relaxed in PBE0-D3(BJ), which also gave the harmonic vibrations. That used x2c-TZVPPall on C and H, and the energies' basis on other atoms.", "energies": "Single points on those structures, each with a search for lower electronic states, in x2c-TZVPPall (quadruple zeta from K on) with added diffuse functions, and with no counterpoise correction. Open shells are unrestricted, and so is a singlet where that lowers it. Each species has the spin that is lowest in ωB97M-V, which is the main method. ωB97M(2) is a double hybrid.", "CCSD(T)": "On restricted Hartree–Fock orbitals, in x2c-TZVPPall, plus MP2's change on going to x2c-QZVPPall with added diffuse functions. Hf to Hg instead have cc-pwCVTZ-PP and cc-pwCVQZ-PP, with core potentials. The valence is correlated, with any shells just under it, and the rest is frozen. It isn't extrapolated to a complete basis.", "thermal_terms": "An ideal gas at 1 bar, of rigid rotors with PBE0-D3(BJ)'s unscaled harmonic vibrations. The entropy of modes under about 100 cm⁻¹ is damped by Grimme's formula. Only one conformer counts, so entropies and free energies of floppy molecules are rough. All the methods share these terms, and the spin–orbit shift.", "charges_and_bond_orders": "Intrinsic charges and spin populations come from the DFT code's own form of intrinsic atomic orbitals, and bond orders are Wiberg–Mayer indices in similar orbitals.", "spin_orbit_coupling": "Its shift is that of self-consistent two-component PBE0, in a triple-zeta basis with spin–orbit core potentials on heavy atoms. A light degenerate radical has its first-order lowering instead, and a free F, Cl or Br atom has its hydride's shift plus that lowering (an atom's from the DFT code's built-in PBE atom)."}, "check_against_measurements": "This reaction counts as unchecked, as the check had too few cases like it. On 36 measured main-group bond enthalpies (nearly all to H, halogens or alkyls, and none of them to Ga or In), ωB97M-V is off by a mean of 10 kJ/mol (3.1%), and passes the marks that were set beforehand.", "check_of_the_search": "Of 139 random reactions that were searched again, with 2.5 times the effort and other random starts, 0 of 263 species and 2 of 32 saddles came out over 4 kJ/mol lower. The largest fall in a barrier was 41 kJ/mol (13%). The reaction enthalpies moved by a mean of 0.1 kJ/mol (0.04%). That leaves out 1 whose repeat hadn't ended.", "products_less_reactants": {"enthalpy_at_298_K_kJ_per_mol": {"ωB97M-V": 396.4, "PBE0-D3(BJ)": 382.7, "r²SCAN-D4": 380.8, "ωB97M(2)": 403.9, "CCSD(T)": 401.5}, "agreement": "The 5 values agree on its sign. They span 23 kJ/mol, or 6% of ωB97M-V's.", "its_parts_kJ_per_mol": {"ωB97M-V electronic energy": 408.5, "spin–orbit shift": -1.2, "PBE0-D3(BJ) zero-point energy": -15.0, "heating to 298 K": 4.0}, "PBE0-D3(BJ)_entropy_at_298_K_J_per_mol_K": 157, "ωB97M-V_Gibbs_energy_at_1_bar_kJ_per_mol": {"298 K": 350, "500 K": 317, "700 K": 285}, "D3(BJ)_dispersion's_part_of_PBE0's_value_kJ_per_mol": 3.5}, "the_broken_bond_in_PBE0-D3(BJ)": {"ligand": "OH", "distances_Å": {"Sn–O": 1.976}, "bond_order": 0.72, "relaxed_force_constant_N_per_m": 310, "ligand's_intrinsic_charge_e": -0.51, "ligand's_Bader_charge_e": -0.67, "electronic_energy_to_part_the_unrelaxed_fragments_kJ_per_mol": 405, "their_relaxation_afterwards_kJ_per_mol": {"the rest": -10, "the ligand": 0}}, "ceilings_on_the_rate": {"method": "A rough ceiling, as no path was searched: the equilibrium constant, times the rate at which the two products would rejoin if every collision of hard spheres 5 Å across did so, and at most kT/h. A barrier to rejoining, a change of spin or the need to line up makes the real rate lower, perhaps by powers of ten. It's the forward rate alone, in the high-pressure limit, so a small molecule at a reactor's pressure can be far slower, and a surface far faster. The rates aren't checked against measurements, and an error of 10 kJ/mol changes one 8-fold at 300 °C. The methods share their entropies, whose error can be tenfold too, and isn't in the spread.", "200 °C": {"log10_of_the_rate_per_s": {"ωB97M-V": -25.5, "PBE0-D3(BJ)": -24.0, "r²SCAN-D4": -23.8, "ωB97M(2)": -26.4, "CCSD(T)": -26.1}, "spread_across_methods_in_powers_of_ten": 2.6, "in_ωB97M-V": {"set_by": "the products' parting", "ΔH_kJ_per_mol": 396, "log10_of_the_prefactor_of_exp(−ΔH/RT)_per_s": 18.2}}, "300 °C": {"log10_of_the_rate_per_s": {"ωB97M-V": -17.9, "PBE0-D3(BJ)": -16.7, "r²SCAN-D4": -16.5, "ωB97M(2)": -18.6, "CCSD(T)": -18.4}, "spread_across_methods_in_powers_of_ten": 2.1, "in_ωB97M-V": {"set_by": "the products' parting", "ΔH_kJ_per_mol": 396, "log10_of_the_prefactor_of_exp(−ΔH/RT)_per_s": 18.1}}, "400 °C": {"log10_of_the_rate_per_s": {"ωB97M-V": -12.6, "PBE0-D3(BJ)": -11.5, "r²SCAN-D4": -11.4, "ωB97M(2)": -13.2, "CCSD(T)": -13.0}, "spread_across_methods_in_powers_of_ten": 1.8, "in_ωB97M-V": {"set_by": "the products' parting", "ΔH_kJ_per_mol": 395, "log10_of_the_prefactor_of_exp(−ΔH/RT)_per_s": 18.1}}}, "species": [{"species": "SnMe2(OH)2", "name": "dihydroxodimethyltin", "formula": "C2H8O2Sn", "spin": "singlet", "starts_relaxed": {"by the learned potential": 32, "by DFT, until clearly higher": 1}, "in_PBE0-D3(BJ)": {"bonds_to_the_centre": [{"ligand": "Me", "count": 2, "distances_Å": {"Sn–C": 2.125}, "bond_order": 0.86, "relaxed_force_constant_N_per_m": 225, "ligand's_intrinsic_charge_e": -0.27}, {"ligand": "OH", "count": 2, "distances_Å": {"Sn–O": 1.976}, "bond_order": 0.72, "relaxed_force_constant_N_per_m": 310, "ligand's_intrinsic_charge_e": -0.51}], "angles_degrees": {"C–Sn–C": [121], "C–Sn–O": [103, 111], "O–Sn–O": [106]}, "centre's_charge_e": {"intrinsic": 1.55, "Bader": 2.01}, "dipole_moment_D": 1.41, "highest_filled_level_eV": -7.98, "orbital_gap_eV": 7.28, "zero_point_energy_kJ_per_mol": 258.1, "entropy_at_298_K_J_per_mol_K": 406, "strongest_harmonic_infrared_bands_[cm⁻¹,km/mol]": [[157, 123], [257, 100], [608, 200], [838, 170], [3915, 96]], "atoms_Å": "Sn 0.000 0.000 0.000; C 0.920 -1.285 -1.420; H 1.939 -0.943 -1.594; H 0.370 -1.252 -2.360; H 0.939 -2.308 -1.048; C -2.040 -0.249 0.542; H -2.205 -1.261 0.907; H -2.280 0.458 1.335; H -2.683 -0.064 -0.317; O 0.334 1.798 -0.748; H 0.058 2.512 -0.172; O 0.931 -0.064 1.741; H 1.868 0.126 1.684"}}, {"species": "SnMe2(OH)", "name": "hydroxodimethyltin", "formula": "C2H7OSn", "spin": "doublet", "⟨S²⟩_in_ωB97M-V": 0.753, "starts_relaxed": {"by the learned potential": 24, "by DFT, until clearly higher": 1}, "in_PBE0-D3(BJ)": {"bonds_to_the_centre": [{"ligand": "Me", "count": 1, "distances_Å": {"Sn–C": 2.156}, "bond_order": 0.9, "relaxed_force_constant_N_per_m": 193, "ligand's_intrinsic_charge_e": -0.26}, {"ligand": "Me", "count": 1, "distances_Å": {"Sn–C": 2.171}, "bond_order": 0.88, "relaxed_force_constant_N_per_m": 181, "ligand's_intrinsic_charge_e": -0.27}, {"ligand": "OH", "count": 1, "distances_Å": {"Sn–O": 1.991}, "bond_order": 0.79, "relaxed_force_constant_N_per_m": 289, "ligand's_intrinsic_charge_e": -0.49}], "angles_degrees": {"C–Sn–C": [111], "C–Sn–O": [100, 106]}, "centre's_charge_e": {"intrinsic": 1.02, "Bader": 1.34}, "centre's_intrinsic_spin_population": 0.7, "dipole_moment_D": 1.85, "highest_filled_level_eV": -5.62, "orbital_gap_eV": 2.86, "zero_point_energy_kJ_per_mol": 220.6, "entropy_at_298_K_J_per_mol_K": 379, "strongest_harmonic_infrared_bands_[cm⁻¹,km/mol]": [[227, 84], [586, 97], [775, 36], [814, 83], [3913, 55]], "atoms_Å": "Sn 0.000 0.000 0.000; C 0.601 -1.220 -1.673; H -0.251 -1.429 -2.318; H 0.999 -2.152 -1.269; H 1.377 -0.711 -2.242; C -1.450 -1.025 1.249; H -1.682 -0.430 2.130; H -2.363 -1.209 0.685; H -1.005 -1.974 1.553; O 1.698 0.007 1.040; H 1.622 0.393 1.913"}}, {"species": "OH", "name": "hydroxyl radical", "formula": "HO", "smiles": "[OH]", "spin": "doublet", "⟨S²⟩_in_ωB97M-V": 0.753}], "run_times": ["search over shapes, conformers and spins, with the learned potential OrbMol-v2, 3 runs (2 to 13 atoms): 14 to 93 s each on 4 vCPUs (AMD EPYC, Intel Xeon).", "PBE0-D3(BJ) relaxations and vibrations, in the DFT code, 3 runs (2 to 13 atoms): 5 to 197 s each on 4 vCPUs (AMD EPYC).", "single points in four functionals, with PBE0's charges and bond orders, in the DFT code, 3 runs (2 to 13 atoms): 8 to 123 s each on 4 vCPUs (AMD EPYC).", "PBE0 single points without and with spin–orbit coupling, in the DFT code, 3 runs (2 to 13 atoms): 4 to 39 s each on 4 vCPUs (AMD EPYC).", "CCSD(T) in a triple-zeta basis, and MP2 in a quadruple-zeta one, in the DFT code, 2 runs (11 to 13 atoms): 61 to 123 s each on 16 vCPUs (AMD EPYC).", "CCSD(T) in a triple-zeta basis, and MP2 in a quadruple-zeta one, in the DFT code (2 atoms): 3 s on 4 vCPUs (AMD EPYC).", "PBE0-D3(BJ) single points of the two unrelaxed fragments, in the DFT code (11 atoms): 10 s on 4 vCPUs (AMD EPYC)."]}